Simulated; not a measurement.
{"material": "amorphous La₅₀Zr₅₀ oxynitride with 30% N", "nominal_atomic_percent": {"La": 19.83, "N": 18.1, "O": 42.24, "Zr": 19.83}, "how_its_cells_were_made": "The learned potential PET-MAD-S 1.6 cooled 6 melts of about 100 atoms (starting temperature 4100 to 4400 K) at 90 to 98 K/ps, with its pressure corrected to DFT's, to 45% of their starting temperature, and then to 300 K in a few ps. VASP, in r²SCAN+rVV10 without spin, then relaxed each glass's atoms and volume at 0 K. Springs kept the hot anions from pairing. So fast a quench leaves more disorder than a real glass has, and the composition may really crystallise or unmix.", "cells": 6, "density": {"method": "The volume that VASP's r²SCAN+rVV10 gave after the learned potential's quench.", "known_error": "It was 4% from the measured density (root mean square) in 45 oxide glasses and dense films.", "g_per_cm3": 5.84}, "thermal_conductivity": {"method": "Calculated by the harmonic theory of Allen and Feldman, in r²SCAN+rVV10 without spin, by our plane-wave PAW DFT code. That relaxed each cell's atoms again at its volume, to 0.003 eV/Å, and found its force constants by perturbation theory, at 500 eV and Γ. They were interpolated to 4×4×4 wavevectors, with the long-ranged forces of the Born charges. A mode's diffusivity sums its couplings to the others by the heat flux, and we gave that sum's delta function a Gaussian's standard deviation of 0.93 to 0.96 meV, which is four spacings of the lower half of the modes. The modes have Bose–Einstein statistics, and the structure is frozen at every temperature. Anharmonicity, the long free paths of sound waves, any electrons' heat and a film's interfaces are left out.", "known_error": "It usually reads low, and it failed its check on films. For about 55 bulk oxide glasses at room temperature, it gave a median 0.8 of the measured value, and 0.65 to 1.1 for eight in ten. About a quarter of those were measured as diffusivities, which we multiplied by our own heat capacities. For 19 oxide and nitride films the median was 0.8 too, but that range was 0.5 to 1.6, and it predicted the changes between one laboratory's films no better than assuming none. In–Zn and In–Ga–Zn oxides read 0.45 to 0.75, and no oxide of Hf or Zr could be checked. Other temperatures are nearly unchecked, and the cold values can be much lower still, as Si₃N₄'s was at 100 K.", "numerical_tests": "In tests on three to fourteen oxide cells each, other k-points, a higher cutoff or HSE06 moved the value at 300 K by under 2%. Twice the atoms moved Al₂O₃'s by 2%, and SiO₂'s by −1 ± 8%. VASP's force constants, with our own sum, agreed within 3% in two cells.", "cautions": ["Some of these results are doubtful; see the notes after them."], "at_300_k_w_per_m_k": 0.767, "its_standard_error_over_the_cells": 0.01, "by_cell_at_300_k_w_per_m_k": {"1": 0.73, "2": 0.806, "3": 0.729, "4": 0.768, "5": 0.804, "6": 0.764}, "thermal_diffusivity_at_300_k_mm2_per_s": 0.358, "by_temperature_w_per_m_k": {"100 K": 0.411, "150 K": 0.555, "200 K": 0.654, "250 K": 0.721, "300 K": 0.767, "400 K": 0.822, "500 K": 0.851, "600 K": 0.868}, "notes_on_the_results": {"cautions": ["In cells 5 and 6, some interpolated modes away from Γ are imaginary, and are left out."]}}, "minimum_thermal_conductivity": {"method": "Cahill and Pohl's formula, for comparison, with the speeds of sound from Voigt's averages of VASP's r²SCAN+rVV10 elastic constants. For those a learned potential proposed how the ions follow a strain.", "known_error": "For about 75 oxides and nitrides, the value at 300 K was a median 1.0 times the measured one, and 0.7 to 1.6 for eight in ten. Such cells' Young's moduli average about a fifth under the measured ones, so the speeds are probably a tenth low.", "longitudinal_and_transverse_speeds_km_per_s": [4.95, 2.54], "at_300_k_w_per_m_k": 0.81, "at_high_temperature_w_per_m_k": 0.89}, "thermodynamics": {"method": "Our harmonic sums over the same r²SCAN+rVV10 modes of our DFT code, at constant volume.", "known_error": "They weren't checked against measurements. They leave out anharmonicity, expansion, the glass transition and the configurational entropy.", "heat_capacity_j_per_g_k": {"100 K": 0.169, "150 K": 0.246, "200 K": 0.302, "250 K": 0.34, "300 K": 0.367, "400 K": 0.399, "500 K": 0.417, "600 K": 0.428}, "vibrational_entropy_at_300_k_j_per_k_and_mole_of_atoms": 23.0, "zero_point_energy_mev_per_atom": 58.2}, "vibrations": {"method": "Our sums over the same harmonic r²SCAN+rVV10 modes and Allen–Feldman diffusivities of our DFT code, with the cells pooled. A participation ratio is 1 where all atoms share a mode's energy equally.", "known_error": "They weren't checked against measurements. In four cells of various glasses, VASP's wavenumbers agreed within about 5 cm⁻¹ (root mean square). So small a cell describes the lowest band poorly, and overstates a localised mode's participation ratio.", "columns": ["per cent of the modes", "their mean diffusivity in mm²/s", "per cent of the conductivity at 300 K", "their mean participation ratio at Γ", "per cent of the infrared intensity at Γ, by the Born charges of every cell"], "by_wavenumber_per_cm": {"0 to 50": [2.4, 0.814, 6.7, 0.17, 0.2], "50 to 100": [9.4, 0.506, 16.3, 0.24, 1.1], "100 to 150": [11.8, 0.421, 16.6, 0.3, 2.9], "150 to 200": [10.2, 0.348, 11.6, 0.37, 6.0], "200 to 250": [9.5, 0.288, 8.6, 0.38, 8.5], "250 to 300": [9.5, 0.282, 8.0, 0.37, 13.4], "300 to 350": [8.7, 0.302, 7.5, 0.34, 16.8], "350 to 400": [7.8, 0.312, 6.4, 0.32, 14.2], "400 to 450": [7.0, 0.308, 5.4, 0.3, 9.8], "450 to 500": [6.0, 0.315, 4.3, 0.28, 8.7], "500 to 550": [5.2, 0.325, 3.5, 0.28, 6.9], "550 to 600": [3.9, 0.314, 2.3, 0.26, 5.6], "600 to 650": [2.6, 0.293, 1.3, 0.22, 2.0], "650 to 700": [2.5, 0.229, 0.9, 0.18, 1.4], "700 to 750": [2.2, 0.142, 0.4, 0.11, 1.3], "750 to 800": [1.1, 0.072, 0.1, 0.06, 0.8], "800 to 850": [0.3, 0.02, 0.0, 0.03, 0.4]}}, "dielectric_response": {"method": "Perturbation theory in r²SCAN+rVV10 by our DFT code, on a shifted 2×2×2 mesh, with the ions' part from the harmonic modes at Γ. One soft mode can dominate that part in a cell, so these are medians over every cell.", "known_error": "These weren't themselves checked against measurements. In 356 oxide cells both constants were a median 2% above those of a method in VASP, whose static constant erred by about 25% against measured oxides. That one was 1.6 to 1.8 times too high for five of nine films with much La or Zr, and only 0.4 to 0.6 of the four highest measured constants, those of Nb₂O₅, SrTa₂O₆, LaLuO₃ and a bismuth borate.", "electronic_dielectric_constant": 5.23, "static_dielectric_constant": 28.3, "mean_born_charges_e": {"La": 4.19, "N": -3.3, "O": -2.73, "Zr": 4.63}}, "run_times": ["r²SCAN+rVV10 relaxation, perturbation theory with a field and Allen–Feldman sums in our DFT code, 6 runs (98 to 101 atoms): 654 to 769 s each on 16 vCPUs (AMD EPYC)."]}